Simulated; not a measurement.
{"formula": "Cs2SnGeI6", "space_group": "Fm-3m", "property": "refractive index and optical absorption", "method": {"name": "r²SCAN+rVV10 by independent particles, moved to HSE06's gap, without excitons, local fields, phonons or spin–orbit coupling", "program": "dft", "known_error": "In our tests on 54 crystals with direct gaps over 1.2 eV, it missed the refractive index measured below the gap by 3% on average, while Abbe numbers were about a quarter too high, and absorption near the edge was often only half the measured."}, "notes": ["The onsets share the error of HSE06's gap. In our tests on 31 oxides and halides of Zn, Cd, Ga, In, Ge, Sn or Sb, HSE06's gap was nearly always narrower than the measured one, by 0.55 eV on average.", "If this is a halide perovskite, its gap with the coupling is far too narrow: in our tests by 0.5 eV with germanium, and in static cubic cells by 1.1 to 2.1 with tin and 1.5 with lead.", "The remaining notes are on the crystal's structure and ground state.", "The ground state's two gaps alone don't show whether spin–orbit coupling has inverted the bands.", "With spin–orbit coupling a gap in r²SCAN+rVV10 is usually too narrow, unless the bands are inverted, so it needn't be nearer the real one than the gap without."], "caution": "Some of these results are doubtful; see the notes after them.", "structure": {"cell": {"a": 12.025}, "sites": [["Cs", "8c", 0.25, 0.25, 0.25], ["Sn", "4a", 0, 0, 0], ["Ge", "4b", 0.5, 0.5, 0.5], ["I", "24e", 0.2555, 0, 0]], "relaxed_in": "r²SCAN+rVV10", "starting_structure": "a calculated one from the Alexandria database"}, "values": {"refractive_index_at_long_wavelengths": 3.0, "electronic_permittivity": 8.99, "refractive_index_at_589_nm": 3.02, "abbe_number": null, "onset_of_direct_absorption_at_1_per_μm_eV": 0.65, "onset_above_band_gap_eV": 0.06, "onset_of_direct_absorption_at_10_per_μm_eV": 1.56, "direct_absorption_at_589_nm_per_μm": 29, "efficiency_of_an_ideal_solar_cell_0.5_μm_thick_by_direct_absorption_percent": 18.0}, "ground_state": {"method": "r²SCAN+rVV10", "program": "dft", "energy_above_hull_meV_per_atom": 16, "magnetic_order": "none"}, "notes_on_the_results": {"notes": ["Every transition is moved up by 0.24 eV, which makes the least direct gap 0.60 eV, as in HSE06. That is also its band gap.", "The transition across r²SCAN+rVV10's least direct gap, at Γ, is allowed: its Kane energy 2|p|²/m is 11.52 eV, as a mean over polarisations. That is summed over the 3 transitions within about 0.03 eV of the lowest.", "Up to 8 eV, the mean ε₂, smoothed by 0.1 eV, has peaks of 9.5 at 2.6 eV and 5.9 at 6.9 eV.", "Light of 589 nm lies above the direct gap, so the index there is the real part of a complex one, which we haven't tested and which can change fast with the wavelength. The index doesn't rise from 656 nm to 486, where it is 3.31 and 2.85, so it has no Abbe number.", "Sunlight (AM1.5G) offers 62.4 mA/cm² above the band gap of 0.60 eV, of which a film 500 nm thick on a mirror, with no reflection at its front, absorbs 59.7. With only the radiative loss of a perfect absorber with that gap, a film's efficiency would be 18.0%.", "Where absorption is strong near so narrow a direct gap, a small error in that gap changes the index greatly, even at long wavelengths. So the index, the permittivity and any birefringence may be far off.", "Spin–orbit coupling, which is left out, narrows the least direct gap by 0.34 eV, and may move the onsets by as much. A solar cell's efficiency could be far from this one.", "Spin–orbit coupling may invert these bands, which would make this spectrum's edge false.", "The remaining notes are on the crystal's structure and ground state.", "In r²SCAN+rVV10, a gap as narrow as this crystal's is often half the real one, or less."]}, "run_times": {"this_property": ["HSE06 single point (10 atoms, 4×4×4 k-mesh): 23 s on 16 vCPUs (Intel Xeon).", "r²SCAN+rVV10 single point with independent-particle optics (10 atoms, 4×4×4 k-mesh, 146 bands, k·p interpolation between the k-points): 87 s on 4 vCPUs (Intel Xeon).", "r²SCAN+rVV10 single point with independent-particle optics (10 atoms, 4×4×4 k-mesh, 1 k-point for the optics, 15 empty bands): 49 s on 4 vCPUs (Intel Xeon).", "Together these used 15 vCPU-minutes."]}}